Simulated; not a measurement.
{"formula": "La3Ag3Ga2", "space_group": "Cmcm", "property": "electric field gradients and quadrupole couplings", "method": {"name": "r²SCAN", "program": "dft", "known_error": "In our tests on 74 crystals, 83 quadrupole couplings of various elements lay typically 10% from the measured ones, and within 25% four times in five, though small ones can be far off."}, "notes": ["The gradients are for atoms at rest. Vzz is the tensor's principal value of largest size. A coupling is the size of eQVzz/h, for the isotope's tabulated quadrupole moment Q (Stone, IAEA, INDC(NDS)-0833, 2021). A site's number counts its element's sites in the structure's order."], "caution": "Some of these results are doubtful; see the notes after them.", "values": {"sites": {"La1": {"Vzz_1e21_V_per_m2": 11.8, "asymmetry": 0.42, "isotope": "139La", "quadrupole_coupling_size_MHz": 58.6, "highest_NQR_line_MHz": 12.3}, "La2": {"Vzz_1e21_V_per_m2": 5.98, "asymmetry": 0.22, "isotope": "139La", "quadrupole_coupling_size_MHz": 29.8, "highest_NQR_line_MHz": 6.35}, "Ag1": {"Vzz_1e21_V_per_m2": -11.3, "asymmetry": 0.32}, "Ag2": {"Vzz_1e21_V_per_m2": 6.95, "asymmetry": 0.53}, "Ga": {"Vzz_1e21_V_per_m2": 3.1, "asymmetry": 0.89, "Vzz_axis": "at 60° to its shortest bond (to Ag)", "isotope": "69Ga", "quadrupole_coupling_size_MHz": 12.8, "highest_NQR_line_MHz": 7.2}}}, "structure": {"cell": {"a": 4.649, "b": 11.068, "c": 15.693}, "sites": [["La", "4c", 0, 0.1061, 0.25], ["La", "8f", 0, 0.3981, 0.0977], ["Ag", "4c", 0, 0.8172, 0.25], ["Ag", "8f", 0, 0.114, 0.0429], ["Ga", "8f", 0, 0.3047, 0.6042]], "relaxed_in": "r²SCAN", "starting_structure": "a calculated one from the Alexandria database"}, "ground_state": {"method": "r²SCAN", "program": "dft", "energy_above_hull_meV_per_atom": 58, "magnetic_order": "none"}, "notes_on_the_results": {"notes": ["By Löwdin's projections, Ga's p orbital along the axis of Vzz holds 0.85 electrons, and the two across it 0.90 each on average. These counts move charge from anions to cations, so they compare only between sites with like neighbours, and to about 0.03 electron. In our tests an imbalance of under 0.2 electron followed the gradient poorly.", "At La1, La2, Ag1 and Ag2, a coarser mesh of k-points may change the gradient by up to a quarter, or by 0.04 × 10²¹ V/m² where it is small.", "Where the asymmetry is near 1, Vzz's sign and axis say little."]}, "run_times": {"this_property": ["r²SCAN single point with electric field gradients, 2 runs (16 atoms): 23 s (480 k-points) and 28 s (288 k-points) on 16 vCPUs.", "r²SCAN single point (16 atoms, 288 k-points): 27 s on 16 vCPUs (AMD EPYC).", "Together these used 21 vCPU-minutes."]}}